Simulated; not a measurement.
{"material": "F-43m NiMnSb(100) on I4/mmm NbGa₃(001)", "family": "joints between two conductors", "design": {"substrate": "NbGa3", "film": "NiMnSb", "fit": 1}, "method": "One abrupt interface between two stoichiometric slabs in vacuum, at 0 K, with the film strained to the substrate. Indices are on the axes of each space group's standard setting. Each crystal was relaxed beforehand in r²SCAN+rVV10 in VASP. The learned potential PET-MAD ranked its faces and endings, and with D3 chose the arrangement, and but for magnetic metals and some other magnets set the film's thinning and inner displacements and each slab's far face, which DFT holds as they are. r²SCAN+rVV10 in our DFT code (PAW, 480 eV, dipole correction) relaxed up to 6 Å on each side of the interface, and the same atoms of each slab alone, for up to three pairs of endings. The values are those of the pair with the highest work of separation less the cost of its two cuts, which is the potential's less what the bare slabs gain in DFT.", "check_against_measurements": {"summary": "The works were compared with published values for 30 pairs. The 6 pairs of solid elements, whose values rest on estimated surface energies, were 0.27 J/m² off (root mean square), but the 24 of a metal on a carbide, nitride or boride, mostly measured as liquid drops and then raised by 28% (the median by which the solid metals' calculated surface energies exceed their liquids' measured surface tensions), were 1.3 J/m² too high on average, and their differences hardly beat predicting none (1.15 against 1.26 J/m²). The work functions of 41 faces, nearly all of elements, were 0.31 eV off, and 0.11 eV too low on average. Works between other compounds, and the distance, are unchecked. About a fifth of the library was added after this comparison: most of its magnets, ordered alloys and semimetals, every crystal of over 24 atoms, and those with Pr, Nd or a noble gas.", "properties": {"work of separation": {"bar": "missed, with an error in a change of 1.18 J/m², against a bar of 0.45 and 1.44 for predicting no change", "least_change_taken_as_resolved": "1.45 J/m²"}, "contact potential": {"bar": "missed, with an error in a change of 0.41 eV, against a bar of 0.30 and 0.82 for predicting no change", "least_change_taken_as_resolved": "0.45 eV"}}}, "warnings": ["r²SCAN often makes a magnetic metal's moments too large, as it may NiMnSb's.", "Nothing tests how far the two crystals would react in time, or whether this interface could be grown. Other faces, endings or oxygen contents can give very different values."], "substrate": {"formula": "NbGa3", "space_group": "I4/mmm", "lattice_lengths_A": [3.779, 3.779, 8.69], "face": "(001)", "cells_in_the_ending": 1, "outer_planes_before_relaxing": "Ga₂, NbGa at 2.2 Å", "on_the_relaxed_bare_face": "each element's outermost atom lies at a depth of 0.0 Å for Ga and 2.3 Å for Nb", "bare_work_function_eV": 4.65}, "film": {"formula": "NiMnSb", "space_group": "F-43m", "lattice_lengths_A": [5.867, 5.867, 5.867], "face": "(100)", "cells_in_the_ending": 1, "outer_planes_before_relaxing": "Ni, MnSb at 1.5 Å, Ni at 2.9 Å", "on_the_relaxed_bare_face": "each element's outermost atom lies at a depth of 0.0 Å for Ni, 1.2 Å for Sb and 1.3 Å for Mn", "note": "The lattice lengths are the unstrained crystal's, and the bare levels the strained film's.", "bare_work_function_eV": 3.96}, "fit": "4 cells of NiMnSb(100) on 5 of NbGa₃(001), with [01-1] along [120], in 71.4 Å² and 108 atoms; the film is strained by +1.8% and +1.8% in the plane and −2.0% along its normal", "values": {"work_of_separation_J_per_m2": 2.89, "shortest_distance_across_A": 2.24, "contact_potential_eV": -0.69}, "standard_errors": {}, "definitions": {"work_of_separation_J_per_m2": "The energy to part the interface into two relaxed slabs, with the film still strained.", "shortest_distance_across_A": "The shortest distance between an atom of the substrate and one of the film.", "contact_potential_eV": "The film's work function less the substrate's, on the bare faces that join."}, "search": ["the learned potential PET-MAD, with D3's dispersion, relaxed 32 placings of 4 pairs of endings, and has a work of separation of 3.17 J/m² for this one", "NbGa₃ ends, before relaxing and in one cell of its face, in Ga₂, NbGa at 2.2 Å", "NiMnSb ends, before relaxing and in one cell of its face, in Ni, MnSb at 1.5 Å, Ni at 2.9 Å", "the potential has no spin, and was given Ti in place of Mn", "in the search, magnetic NiMnSb kept its bulk's structure throughout"], "other_endings": ["in the same DFT with NbGa₃ ending in NbGa, Ga₂ at 2.2 Å, which ranks 0.27 J/m² behind: contact potential −0.41 eV and work of separation 2.64 J/m², with a bare work function of 4.38 eV for NbGa₃ and Ni–Ga nearest across (its joined cell's furthest atom, of Ga, moved 0.58 Å)", "in the same DFT with NbGa₃ ending in NbGa, Ga₂ at 2.2 Å and NiMnSb ending in MnSb, Ni at 1.5 Å, MnSb at 2.9 Å, which ranks 1.37 J/m² behind: contact potential −0.04 eV and work of separation 1.61 J/m², with a bare work function of 4.38 eV for NbGa₃, a bare work function of 4.34 eV for NiMnSb and Mn–Ga nearest across (its joined cell's furthest atom, of Ga, moved 0.35 Å)"], "bonding": "shortest distance across 2.24 Å (Ni–Ga, the film's atom first); contacts within 1.17 times their covalent radii and 0.7 Å of both atoms' shortest: Ni–Ga 19.6 per nm² at 2.24–2.69 Å, Mn–Ga 2.8 per nm² at 2.84–2.89 Å", "magnetism": ["bulk NiMnSb is ferromagnetic, with 3.9 µB on Mn and 4.0 µB for each formula unit, which came lowest from 9 collinear starts in VASP's r²SCAN before it was relaxed, by 77 meV for each magnetic atom; longer and non-collinear orders weren't tried, and the real crystal's may differ", "in our DFT code's spheres, which differ from VASP's, its magnetic atoms nearest the interface have 3.8 to 4.1 µB on Mn, against 3.9 µB on Mn at the bare face; inside the slab they have 3.9 µB on Mn", "with spins started as in the bulk, the joined cell has 66.1 µB, and its parts 68.0"], "moments_of_the_structures_atoms_bohr_magnetons": [-0.01, -0.0, 0.0, 0.0, -0.01, 0.0, -0.0, -0.0, 0.01, 0.0, -0.02, -0.01, -0.0, -0.0, 0.0, -0.0, -0.0, 0.0, -0.0, 0.0, -0.02, -0.0, -0.01, -0.0, -0.0, -0.0, -0.0, -0.0, 0.0, 0.0, -0.0, -0.0, -0.06, 0.0, -0.01, -0.01, -0.0, -0.0, -0.0, 0.0, -0.0, 0.0, -0.0, -0.0, -0.02, -0.0, -0.01, -0.02, -0.01, -0.0, -0.0, 0.0, -0.0, 0.0, -0.0, -0.0, 0.02, -0.0, -0.01, -0.01, 4.14, -0.1, 0.11, 3.88, -0.06, 0.23, 3.87, -0.06, 0.15, 4.12, -0.05, 0.12, 4.14, -0.1, 0.11, 3.89, -0.06, 0.22, 3.86, -0.06, 0.18, 4.01, -0.05, 0.07, 4.14, -0.1, 0.11, 3.88, -0.06, 0.22, 3.86, -0.05, 0.16, 3.78, -0.03, 0.13, 4.14, -0.1, 0.11, 3.88, -0.06, 0.24, 3.86, -0.06, 0.19, 4.06, -0.04, 0.12], "structure": {"cell_A": [[3.779, 7.558, 0.0], [-7.558, 3.779, 0.0], [0.0, 0.0, 38.4]], "symbols": "Nb Ga Ga Ga Nb Ga Ga Ga Nb Ga Ga Ga Nb Ga Ga Ga Nb Ga Ga Ga Nb Ga Ga Ga Nb Ga Ga Ga Nb Ga Ga Ga Nb Ga Ga Ga Nb Ga Ga Ga Nb Ga Ga Ga Nb Ga Ga Ga Nb Ga Ga Ga Nb Ga Ga Ga Nb Ga Ga Ga Mn Sb Ni Mn Sb Ni Mn Sb Ni Mn Sb Ni Mn Sb Ni Mn Sb Ni Mn Sb Ni Mn Sb Ni Mn Sb Ni Mn Sb Ni Mn Sb Ni Mn Sb Ni Mn Sb Ni Mn Sb Ni Mn Sb Ni Mn Sb Ni", "substrate_atoms": 60, "positions_from_the_learned_potential_A": [[-1.88, 5.67, 8.15], [0.01, 7.55, 7.67], [-1.88, 7.56, 10.18], [0.0, 5.67, 10.18], [0.0, 7.56, 12.44], [-1.89, 5.67, 12.3], [-0.0, 5.67, 14.56], [-1.9, 7.55, 14.57], [-1.93, 5.67, 16.75], [0.0, 7.56, 16.72], [-1.88, 7.47, 19.03], [0.11, 5.68, 18.7], [-1.88, 9.45, 8.15], [-3.77, 3.77, 7.67], [-5.66, 3.78, 10.18], [-3.78, 1.89, 10.18], [-3.78, 3.78, 12.44], [-1.89, 9.45, 12.3], [0.0, 9.44, 14.57], [-5.67, 3.77, 14.56], [-1.92, 9.39, 16.77], [-3.75, 3.77, 16.74], [-5.56, 3.82, 18.67], [-0.11, 9.43, 18.7], [-5.66, 5.67, 8.15], [-3.77, 7.55, 7.67], [-5.66, 7.56, 10.18], [-3.78, 5.67, 10.18], [-3.78, 7.56, 12.44], [-5.66, 5.67, 12.3], [-3.78, 5.67, 14.56], [-5.66, 7.57, 14.55], [-5.67, 5.67, 16.62], [-3.8, 7.55, 16.84], [1.78, 3.73, 18.67], [-3.91, 5.71, 19.02], [1.89, 5.67, 8.15], [-3.77, 11.33, 7.67], [1.89, 7.56, 10.18], [-3.78, 9.45, 10.18], [-7.56, 3.78, 12.44], [1.89, 5.67, 12.3], [-3.78, 9.45, 14.57], [1.9, 7.57, 14.57], [1.92, 5.72, 16.77], [-7.53, 3.79, 16.83], [1.89, 7.64, 19.03], [-3.78, 9.45, 19.24], [-1.88, 1.89, 8.15], [0.01, 3.77, 7.67], [-1.88, 3.78, 10.18], [0.0, 1.89, 10.18], [0.0, 3.78, 12.44], [-1.89, 1.89, 12.3], [0.0, 1.88, 14.56], [-1.89, 3.78, 14.56], [-1.85, 1.88, 16.75], [-0.02, 3.79, 16.72], [-1.89, 3.78, 19.25], [0.12, 1.84, 19.01], [-2.83, 6.62, 30.73], [0.0, 7.56, 30.73], [-1.89, 8.5, 29.29], [0.0, 7.56, 27.85], [-2.83, 6.62, 27.85], [-0.94, 5.67, 26.41], [-2.83, 6.62, 24.98], [0.0, 7.56, 24.98], [-1.89, 8.5, 23.54], [0.0, 7.56, 22.1], [-2.83, 6.62, 22.1], [-0.94, 5.67, 20.67], [-4.72, 2.84, 30.73], [-1.89, 3.78, 30.73], [-3.78, 4.73, 29.29], [-1.89, 3.78, 27.85], [-4.72, 2.84, 27.85], [-2.83, 1.89, 26.41], [-4.72, 2.84, 24.98], [-1.89, 3.78, 24.98], [-3.78, 4.73, 23.54], [-1.89, 3.78, 22.1], [-4.72, 2.84, 22.1], [-2.83, 1.89, 20.67], [0.95, 4.73, 30.73], [-3.78, 9.45, 30.73], [1.89, 6.62, 29.29], [-3.78, 9.45, 27.85], [0.95, 4.73, 27.85], [-4.72, 7.56, 26.41], [0.95, 4.73, 24.98], [-3.78, 9.45, 24.98], [1.89, 6.62, 23.54], [-3.78, 9.45, 22.1], [0.95, 4.73, 22.1], [-4.72, 7.56, 20.67], [-0.94, 0.95, 30.73], [-5.67, 5.67, 30.73], [0.0, 2.84, 29.29], [-5.67, 5.67, 27.85], [-0.94, 0.95, 27.85], [-6.61, 3.78, 26.41], [-0.94, 0.95, 24.98], [-5.67, 5.67, 24.98], [0.0, 2.84, 23.54], [-5.67, 5.67, 22.1], [-0.94, 0.95, 22.1], [-6.61, 3.78, 20.67]], "relaxed_positions_A": [[-1.88, 5.67, 8.15], [0.01, 7.55, 7.67], [-1.88, 7.56, 10.18], [0.0, 5.67, 10.18], [0.0, 7.56, 12.44], [-1.89, 5.67, 12.3], [0.01, 5.67, 14.58], [-1.88, 7.55, 14.6], [-1.87, 5.67, 16.84], [0.02, 7.56, 16.77], [-1.91, 7.52, 19.12], [0.18, 5.67, 18.8], [-1.88, 9.45, 8.15], [-3.77, 3.77, 7.67], [-5.66, 3.78, 10.18], [-3.78, 1.89, 10.18], [-3.78, 3.78, 12.44], [-1.89, 9.45, 12.3], [0.01, 9.44, 14.6], [-5.65, 3.78, 14.58], [-1.85, 9.42, 16.85], [-3.75, 3.79, 16.84], [-5.56, 3.85, 18.86], [-0.13, 9.4, 19.04], [-5.66, 5.67, 8.15], [-3.77, 7.55, 7.67], [-5.66, 7.56, 10.18], [-3.78, 5.67, 10.18], [-3.78, 7.56, 12.44], [-5.66, 5.67, 12.3], [-3.76, 5.67, 14.59], [-5.64, 7.55, 14.57], [-5.66, 5.66, 16.67], [-3.76, 7.54, 16.92], [1.84, 3.71, 18.77], [-3.82, 5.66, 19.19], [1.89, 5.67, 8.15], [-3.77, 11.33, 7.67], [1.89, 7.56, 10.18], [-3.78, 9.45, 10.18], [-7.56, 3.78, 12.44], [1.89, 5.67, 12.3], [-3.76, 9.44, 14.59], [1.9, 7.56, 14.59], [1.92, 5.67, 16.77], [-7.52, 3.77, 16.8], [2.06, 7.42, 18.92], [-3.7, 9.39, 19.17], [-1.88, 1.89, 8.15], [0.01, 3.77, 7.67], [-1.88, 3.78, 10.18], [0.0, 1.89, 10.18], [0.0, 3.78, 12.44], [-1.89, 1.89, 12.3], [0.0, 1.88, 14.57], [-1.89, 3.77, 14.6], [-1.87, 1.88, 16.86], [-0.0, 3.76, 16.73], [-1.85, 3.85, 19.07], [0.16, 1.89, 18.95], [-2.9, 6.63, 30.66], [-0.06, 7.58, 30.66], [-1.95, 8.52, 29.22], [-0.06, 7.58, 27.79], [-2.9, 6.63, 27.79], [-1.01, 5.69, 26.35], [-2.9, 6.62, 24.95], [-0.08, 7.59, 24.88], [-1.92, 8.57, 23.46], [-0.0, 7.76, 21.54], [-2.82, 6.6, 22.21], [-1.23, 5.7, 20.54], [-4.79, 2.86, 30.66], [-1.95, 3.8, 30.66], [-3.84, 4.74, 29.22], [-1.95, 3.8, 27.79], [-4.79, 2.86, 27.79], [-2.9, 1.91, 26.35], [-4.78, 2.85, 24.9], [-1.96, 3.8, 24.88], [-3.89, 4.68, 23.42], [-2.01, 3.72, 21.9], [-4.99, 2.91, 21.94], [-1.9, 1.78, 20.11], [0.88, 4.74, 30.66], [-3.84, 9.47, 30.66], [1.83, 6.63, 29.22], [-3.84, 9.47, 27.79], [0.88, 4.74, 27.79], [-4.79, 7.58, 26.35], [0.88, 4.76, 24.89], [-3.85, 9.47, 24.91], [1.75, 6.61, 23.45], [-3.89, 9.45, 22.06], [0.89, 4.77, 21.91], [-4.42, 7.56, 20.62], [-1.01, 0.97, 30.66], [-5.73, 5.69, 30.66], [-0.06, 2.86, 29.22], [-5.73, 5.69, 27.79], [-1.01, 0.97, 27.79], [-6.68, 3.8, 26.35], [-1.01, 0.97, 24.97], [-5.73, 5.7, 24.87], [-0.03, 2.93, 23.44], [-5.74, 5.73, 21.76], [-1.04, 0.99, 22.26], [-7.14, 3.82, 20.55]], "largest_force_eV_per_A": 0.065}, "run_times": ["structure search with the learned potential PET-MAD and D3 (108 atoms): 184 s on 16 vCPUs (AMD EPYC).", "r²SCAN+rVV10 relaxation of a slab in our DFT code, 8 runs (48 to 108 atoms): 64 to 2,205 s each on 16 vCPUs (AMD EPYC, Intel Xeon).", "r²SCAN+rVV10 single point of a slab in our DFT code, 3 runs (108 atoms): 298 to 344 s each on 60 vCPUs (AMD EPYC, Intel Xeon).", "r²SCAN+rVV10 single point of a slab in our DFT code, 4 runs (48 to 60 atoms): 47 to 90 s each on 16 vCPUs (AMD EPYC, Intel Xeon)."]}